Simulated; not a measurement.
{"formula": "Ba3Sc2Cr2As2O5", "space_group": "I4/mmm", "property": "magnetic ordering temperature, exchange couplings and magnons", "method": {"name": "r²SCAN linear response, with a classical Monte Carlo", "program": "The DFT code and UppASD 6.0.2"}, "notes": ["These values belong to the calculated collinear order, which may well not be the real one, and another order would have others.", "The spins are turned slightly, with all the electrons free to relax, and the energy is mapped on E = −Σ J e·e over pairs of unit vectors, so a positive J favours parallel spins.", "The model leaves out anisotropy, which can hold a collinear order against a small gain.", "The Curie–Weiss temperature is much rougher than an ordering temperature, and can have the wrong sign where couplings compete.", "A coupling's neighbours are the number of such pairs that an atom of its first site has, on average.", "The remaining notes are on the crystal's structure and ground state.", "Without a U, r²SCAN can turn an insulating oxide or halide with moments into a metal.", "r²SCAN can give a metal moments that are too large, or that the real one lacks, and can choose the wrong order."], "caution": "Some of these results are doubtful; see the notes after them.", "structure": {"cell": {"a": 4.157, "c": 29.083}, "sites": [["Ba", "2a", 0, 0, 0], ["Ba", "4e", 0, 0, 0.1365], ["Sc", "4e", 0, 0, 0.4319], ["Cr", "4d", 0, 0.5, 0.25], ["As", "4e", 0, 0, 0.3014], ["O", "2b", 0, 0, 0.5], ["O", "8g", 0, 0.5, 0.0777]], "relaxed_in": "r²SCAN", "starting_structure": "a calculated one from the Open Quantum Materials Database"}, "values": {"neel_temperature_K": null, "mean_field_temperature_K": null, "curie_weiss_temperature_K": 1180, "model_keeps_the_order": false, "magnon_bandwidth_meV": null, "mean_spins_with_what_they_induce_μB": {"Cr": 2.96}, "chief_couplings": [{"pair": "Cr–Cr", "distance_Å": 2.94, "neighbours": 4, "spins": "opposed", "J_meV": 44.1}, {"pair": "Cr–Cr", "distance_Å": 4.16, "neighbours": 4, "spins": "parallel", "J_meV": 49.1}, {"pair": "Cr–Cr", "distance_Å": 5.88, "neighbours": 4, "spins": "parallel", "J_meV": -18.3}, {"pair": "Cr–Cr", "distance_Å": 6.57, "neighbours": 8, "spins": "opposed", "J_meV": -2.4}, {"pair": "Cr–Cr", "distance_Å": 8.31, "neighbours": 4, "spins": "parallel", "J_meV": 4.1}, {"pair": "Cr–Cr", "distance_Å": 9.29, "neighbours": 8, "spins": "parallel", "J_meV": 3.6}, {"pair": "Cr–Cr", "distance_Å": 14.84, "neighbours": 8, "spins": "parallel", "J_meV": -0.02}]}, "ground_state": {"method": "r²SCAN", "program": "dft", "energy_above_hull_meV_per_atom": 0, "magnetic_order": "antiferromagnetic"}, "notes_on_the_results": {"notes": ["With all its spins parallel, the crystal lies 81 meV per spin above this order in r²SCAN, which is far more than in the model. So its spins don't follow the model, and none of these values can be relied on.", "An oxide or a halide without a gap is often a false metal, whose couplings can be far from the real crystal's.", "In this calculation it is a metal.", "All of one atom's couplings add up to: Cr +5.74 meV. In such a sum each counts as positive where it favours this order. The model fades them out between 12 and 24 Å, and each sum is of the faded ones, though the chief couplings are given whole. Couplings that aren't listed change these sums markedly. In the model, parallel spins lie 150 meV per spin below this order, with the structure held.", "Cooled in UppASD, the model ends in another collinear order, 150 meV per spin below this order. That gain is 98.1% of the cooled state's energy. In that state the Cr–Cr pairs at 2.94 Å that are opposed in this order have a mean cosine of +1.00, and the Cr–Cr pairs at 6.57 Å that are opposed in this order have a mean cosine of +1.00.", "In a classical Monte Carlo (UppASD) the cooled state orders at 524 K, against 1180 K in mean field. Since that state isn't the collinear order that was calculated, neither of its temperatures is given as a value. Couplings from small turns may not hold so far from the calculated order, so they suggest only that turning some spins would lower it. In one direction its order has next to no stiffness, since its layers or chains are hardly coupled or since couplings cancel, and a lone layer or chain of such spins never quite orders. So the Monte Carlo's figure is only an estimate: the temperature at which the order spreads across the finite sample that was simulated, or across one of its layers. Whether and where the real crystal orders would depend on its anisotropy and on quantum fluctuations, which are left out.", "The response is on a k-mesh of 392 points, with a smearing of 0.1 eV.", "A metal's distant couplings converge slowly. In our test on 142 metals of up to 16 atoms, by the force theorem, a k-mesh 1.5 times as fine, with the couplings faded out by 36 Å, changed the mean-field temperature by a median 1%. It changed those stiffnesses and magnon speeds that we would give as values by a median 3%, and one in ten by over 14%, and it reversed the order's stability against small turns in 9 of the metals."]}, "run_times": {"this_property": ["r²SCAN single point (14 atoms, 81 k-points, spin-polarised, light settings): 29 s on 4 vCPUs (AMD EPYC).", "r²SCAN single point with exchange couplings (14 atoms, 392 k-points, spin-polarised): 9.4 min on 16 vCPUs (Intel Xeon).", "UppASD, classical Heisenberg Monte Carlo temperature scan with the model's ground state (2 spins and 486 couplings per cell, supercells of some thousands of spins): 13 min on 2 vCPUs (Intel Xeon).", "Together these used 3.0 vCPU-hours."]}}